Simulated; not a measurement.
{"formula": "Tl4SiS4", "space_group": "Cc", "property": "Pockels effect", "method": {"name": "r²SCAN perturbation theory for χ⁽²⁾, the Raman tensors and the Born charges, and r²SCAN+rVV10 finite displacements for the vibrations at Γ, in a clamped cell at 0 K and at low optical frequency", "program": "The DFT code, with our own scripts for combining those by Veithen, Gonze and Ghosez's formula", "known_error": "In our tests on ten bulk crystals with gaps over 1.5 eV in r²SCAN, a main entry was typically 16% from the measured one and 0.6 to 1.3 times it, but three or four times off against films of AlN and GaN, and other entries were rougher."}, "notes": ["r is in Voigt's notation, with x along a, y along b and z normal to both. Symmetry gives the entries that aren't listed, and all change sign in the inverted crystal.", "Each largest value is over all polarisations of the light and directions of the field. The field's sense, which isn't given, is the one that makes r positive, and its parts' signs follow that.", "A field E changes the refractive index n by −n³rE/2.", "The electrons' and the ions' parts are given for the six largest entries only.", "The tests that give the known error had no compound of Tl.", "The values leave out spin–orbit coupling.", "The remaining notes are on the crystal's structure and ground state.", "The gap in r²SCAN+rVV10 is typically 20 to 30% too narrow, by our tests.", "With spin–orbit coupling a gap in r²SCAN+rVV10 is usually too narrow, so it needn't be nearer the real one than the gap without."], "values": {"largest_r_pm_per_V": 14.0, "largest_n3r_pm_per_V": 275, "largest_n3r_over_the_permittivity_along_the_field_pm_per_V": 8.44, "of_the_largest_r": {"light_polarised": "at θ = 73° from z and φ = 0° from x", "field": "at θ = 77° from z and φ = 0° from x", "electrons_part_pm_per_V": 1.49, "ions_part_pm_per_V": 12.5, "clamped_permittivity_along_the_field": 34.2, "vibrations_that_give_most": [{"frequency_cm-1": 20, "part_pm_per_V": 5.72, "kinetic_energy": "88% on Tl and 11% on S"}, {"frequency_cm-1": 81, "part_pm_per_V": 3.17, "kinetic_energy": "57% on S and 35% on Tl"}]}, "of_the_largest_n3r_over_the_permittivity": {"light_polarised": "at θ = 76° from z and φ = 0° from x", "field": "at θ = 49° from z and φ = 0° from x", "refractive_index": 2.697, "r_pm_per_V": 12.4, "electrons_part_pm_per_V": 1.36, "ions_part_pm_per_V": 11.0, "clamped_permittivity_along_the_field": 28.8, "vibrations_that_give_most": [{"frequency_cm-1": 20, "part_pm_per_V": 4.49, "kinetic_energy": "88% on Tl and 11% on S"}, {"frequency_cm-1": 81, "part_pm_per_V": 4.11, "kinetic_energy": "57% on S and 35% on Tl"}]}, "r_pm_per_V": {"r11": -12.4, "r31": -3.86, "r13": -3.82, "r51": -3.46, "r42": -2.62, "r62": 1.37, "r21": -1.17, "r33": 0.86, "r53": 0.37, "r23": -0.04}, "electrons_parts_pm_per_V": {"r11": -1.32, "r31": -0.13, "r13": -0.4, "r51": -0.38, "r42": -0.89, "r62": -0.01}, "ions_parts_pm_per_V": {"r11": -11.1, "r31": -3.73, "r13": -3.42, "r51": -3.08, "r42": -1.73, "r62": 1.38}, "refractive_indices_for_light_polarised": {"at θ = 28° from z and φ = 180° from x": 2.62, "at θ = 62° from z and φ = 0° from x": 2.701, "along b": 2.748}}, "structure": {"cell": {"a": 12.526, "b": 11.184, "c": 7.513, "beta": 112.79}, "sites": [["Tl", "4a", 0, -0.0022, 0], ["Tl", "4a", 0.0902, 0.2909, 0.4738], ["Tl", "4a", 0.1625, 0.374, 0.9953], ["Tl", "4a", 0.2967, 0.1133, 0.9042], ["Si", "4a", 0.3731, 0.2102, 0.4487], ["S", "4a", 0.2066, 0.1475, 0.2644], ["S", "4a", 0.3523, 0.3484, 0.6271], ["S", "4a", 0.456, 0.2779, 0.2709], ["S", "4a", 0.4693, 0.0641, 0.6211]], "relaxed_in": "r²SCAN+rVV10", "starting_structure": "a calculated one from the Materials Project"}, "ground_state": {"method": "r²SCAN+rVV10", "program": "dft", "energy_above_hull_meV_per_atom": 0, "magnetic_order": "none"}, "notes_on_the_results": {"notes": ["The electrons' response keeps r²SCAN's own gap, which is about 2.2 eV on its k-mesh, though a mesh can miss the band edges. The cell is clamped, as above its acoustic resonances, so the part that a piezoelectric strain adds is left out.", "An assumed error of 0.06 eV/Å² in the force constants could change the largest r by about 2.20 pm/V.", "The product n³r is largest for about the same light and field as r.", "An assumed error of 0.06 eV/Å² in the force constants could change the r in the largest n³r over the permittivity by about 1.82 pm/V."]}, "run_times": {"this_property": ["r²SCAN DFPT Raman tensors and χ⁽²⁾ with their ground state (18 atoms, 3×3×3 k-mesh, 5×5×5 k-mesh for the density and further k-points of its own for the field's response): 6.9 min on 16 vCPUs (Intel Xeon).", "r²SCAN+rVV10 finite-difference Γ-point phonons with their ground state (18 atoms, 36 k-points): 3.8 min on 16 vCPUs (AMD EPYC).", "r²SCAN DFPT permittivity and Born charges with their ground state (18 atoms, 36 k-points, further k-points of its own for the field's response): 52 s on 16 vCPUs (AMD EPYC).", "Together these used 3.1 vCPU-hours."]}}